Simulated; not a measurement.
{"formula": "C6H4Br2ClN", "space_group": "P2_1/c", "property": "relaxed structure and formation energy", "method": {"name": "r²SCAN+rVV10", "program": "dft", "known_error": "On molecular and organic crystals with hydrogen in our tests, none with a Hubbard U, it put 14 formation energies 0.1 eV per atom below their measured enthalpies, and made volumes 5% too small, on average. Its competing phases and elements may have used any of our builds. Put on one zero, their energies agreed within 0.13 meV per atom in nine of ten, but about one magnetic run in fifty ended in another state."}, "notes": ["The hull is built from a list of measured and predicted phases of these elements, in the same method. Most of those were relaxed by a learned potential and then loosely by DFT, which in a few left the potential's cell as it was.", "The formation energy leaves out zero-point energy, which matters with so much hydrogen, and in our tests those of compounds rich in N–H bonds lay 0.06 to 0.19 eV per atom below their measured enthalpies.", "The cohesive energy is relative to free atoms, and not to free molecules.", "An organic compound can lie far above the hull and still keep, since its bonds change only over high barriers.", "The groups are judged by their atoms' distances, and leave out bonds to metals.", "A label such as C1 counts that element's sites, in the structure's order.", "The formation energy is relative to graphite, H₂ molecules, N₂ molecules, solid Br₂ and Cl₂ molecules.", "In a crystal of molecules, the gap in r²SCAN+rVV10 was typically 35 to 45% narrower than by G₀W₀ in our tests."], "caution": "Some of these results are doubtful; see the notes after them.", "values": {"formation_energy_eV_per_atom": -0.04, "energy_above_hull_meV_per_atom": 262, "cohesive_energy_eV_per_atom": 4.66, "band_gap_eV": 3.28, "gap_is_direct": true, "least_direct_gap_eV": 3.28, "density_g_per_cm3": 2.51, "volume_Å3_per_atom": 13.48, "magnetic_order": "none", "covalent_groups_of_non_metals_per_formula_unit": {"C6H4Br2ClN": 1}, "dimensions_of_bonding": 0, "is_polar": false, "nearest_neighbours_Å": {"H–N": 1.01, "C–H": 1.08, "C–N": 1.37, "C–C": 1.38, "C–Cl": 1.74, "C–Br": 1.9}, "neighbours": {"C1 and C5": "2 C at 1.38 to 1.41 Å (123° apart) and 1 Br at 1.90 Å", "C2 and C6": "1 H at 1.08 Å and 2 C at 1.38 to 1.39 Å (C–C–C 118 to 119°)", "C3": "1 N at 1.37 Å and 2 C at 1.41 Å", "C4": "2 C at 1.39 Å (121° apart) and 1 Cl at 1.74 Å", "H1 and H4": "1 C at 1.08 Å", "H2": "1 N at 1.01 Å, facing 1 Br at 3.03 Å (N–H···Br 157°), with 1 Br to the side at 2.61 Å (N–H···Br 107°)", "H3": "1 N at 1.01 Å, facing 1 Cl at 2.67 Å (N–H···Cl 127°)", "N": "2 H at 1.01 Å (113° apart) and 1 C at 1.37 Å", "Br1 and Br2": "1 C at 1.90 Å", "Cl": "1 C at 1.74 Å"}, "lowest_mixture_of_other_formulas": [{"formula": "NH4Cl", "space_group": "P-43m", "share_of_atoms": 0.429, "formation_energy_eV_per_atom": -0.706, "structure_is_from": "the Materials Project"}, {"formula": "C", "share_of_atoms": 0.429}, {"formula": "Br2", "share_of_atoms": 0.143}], "energy_above_that_mixture_meV_per_atom": 262}, "measured": ["Measured at an unlisted temperature: a = 13.313 Å, b = 3.939 Å, c = 16.845 Å and β = 114.66° (Ali et al., Acta Crystallographica E, 2012; COD 2235054). The relaxed volume is 6.0% smaller. In the measured cell, the relaxed fractional coordinates put every atom but H within 0.14 Å of its measured place, and every H within 0.39 Å. A measured place of H is often rough, above all where it was found with X-rays, which hardly see H and put it too near the atom that it is bonded to.", "Measured: volume 14.33 Å³/atom (296 K, diffraction)."], "structure": {"cell": {"a": 13.068, "b": 3.832, "c": 16.668, "beta": 115.26}, "sites": [["C", "4e", 0.1457, 0.1833, 0.1605], ["C", "4e", 0.1664, 0.1087, 0.0876], ["C", "4e", 0.2241, 0.1172, 0.2484], ["C", "4e", 0.269, 0.5429, 0.6015], ["C", "4e", 0.3253, 0.5436, 0.7576], ["C", "4e", 0.349, 0.623, 0.6863], ["H", "4e", 0.1038, 0.1669, 0.0212], ["H", "4e", 0.1431, 0.1215, 0.81], ["H", "4e", 0.269, 0.2054, 0.3789], ["H", "4e", 0.4278, 0.7482, 0.6962], ["N", "4e", 0.2012, 0.1892, 0.3195], ["Br", "4e", 0.0031, 0.1285, 0.642], ["Br", "4e", 0.4343, 0.6657, 0.8729], ["Cl", "4e", 0.2972, 0.6438, 0.5114]], "relaxed_in": "r²SCAN+rVV10", "before_relaxation": {"source": "a measured one from the Crystallography Open Database", "space_group": "P2_1/c", "cell": {"a": 13.313, "b": 3.939, "c": 16.845, "beta": 114.66}, "sites": [["C", "4e", 0.1471, 0.1843, 0.16], ["C", "4e", 0.1681, 0.1104, 0.0886], ["C", "4e", 0.2226, 0.1234, 0.2459], ["C", "4e", 0.2685, 0.5335, 0.602], ["C", "4e", 0.3224, 0.5295, 0.7551], ["C", "4e", 0.3455, 0.6082, 0.6852], ["H", "4e", 0.1157, 0.1564, 0.0323], ["H", "4e", 0.1365, 0.2172, 0.808], ["H", "4e", 0.2477, 0.156, 0.3683], ["H", "4e", 0.4123, 0.7105, 0.6938], ["N", "4e", 0.1994, 0.1965, 0.3161], ["Br", "4e", 0.0072, 0.1327, 0.641], ["Br", "4e", 0.4292, 0.6371, 0.8688], ["Cl", "4e", 0.2972, 0.635, 0.5132]]}}, "notes_on_the_results": {"notes": ["DFT reaches this structure both by itself and after a learned potential has taken the relaxation's first steps. No distortion of lower symmetry was looked for, except any that an order of spins or orbitals brings, so the crystal may be unstable against one.", "Its volume ends 6% smaller than in the measured structure from which it began. The calculation leaves out thermal and zero-point expansion.", "The strongest bonds, judged by their lengths, form separate C₆H₄NBr₂Cl groups, and the shortest contact between those is H–Cl at 2.67 Å. Between atoms other than H it is N–Br at 3.24 Å.", "Learned potentials relaxed some other structures of this formula and put them higher, and DFT didn't calculate them, so one may still be lower. The nearest is in space group Pnma, and is estimated to lie about 30 meV per atom higher.", "The relaxed crystal is itself among the listed phases, and the Materials Project or the COD lists a sample in its space group.", "No moments survive from a start with parallel spins.", "The band gap is direct, at Γ."]}, "run_times": {"relaxation_and_ground_state": ["The learned potential PET-MAD, first guess at the structure, which DFT may not use (56 atoms): 23 s on 4 vCPUs (AMD EPYC).", "r²SCAN+rVV10 single point, 2 runs (56 atoms, 18 k-points, spin-polarised): 17 to 22 s each on 16 vCPUs (Intel Xeon).", "r²SCAN+rVV10 relaxation, 4 runs (56 atoms): from 10 s (15 k-points, 6 steps) to 32 s (56 k-points, 2 steps) on 16 vCPUs, summing to 87 s.", "r²SCAN+rVV10 single point with band energies, 3 runs (56 atoms, 18 k-points): from 8 s (bands at 19 k-points) to 25 s (bands at 39 k-points) on 16 vCPUs, summing to 53 s.", "Together these used 49 vCPU-minutes."]}}